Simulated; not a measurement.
{"formula": "Y5Nb2O12", "space_group": "C2/m", "property": "effective masses", "method": {"name": "r²SCAN without spin–orbit coupling or phonons, as the bare bands' conductivity masses, averaged over each edge's carriers at 300 K", "program": "The DFT code and BoltzTraP2 26.3.1"}, "notes": ["A carrier's mass is the harmonic mean over directions.", "The distance to the next band is the least at one k-point, among the states within 0.1 eV of the edge.", "The moments are held in their order, which a real crystal may have lost at 300 K. Another order, even of nearly the same energy, can halve or double a heavy mass.", "Values are capped at 50 mₑ. A heavier mass is only rough, and the interpolation's noise can make it far too light.", "The remaining notes are on the crystal's structure and ground state.", "r²SCAN can choose the wrong magnetic order, or give one to a crystal that really has none."], "caution": "Some of these results are doubtful; see the notes after them.", "structure": {"cell": {"a": 12.321, "b": 5.88, "c": 7.391, "beta": 107.57}, "sites": [["Y", "2a", 0, 0, 0], ["Y", "4i", 0.3021, 0, 0.1372], ["Y", "4i", 0.3095, 0, 0.6753], ["Nb", "4h", 0, 0.2368, 0.5], ["O", "4i", 0.0008, 0, 0.3043], ["O", "4i", 0.4993, 0, 0.6903], ["O", "8j", 0.1541, 0.2509, 0.074], ["O", "8j", 0.1652, 0.2652, 0.5846]], "relaxed_in": "r²SCAN", "starting_structure": "a calculated one from the Alexandria database"}, "values": {"electron_mass_mₑ": 2.5, "electron_masses_by_direction_mₑ": {"along b": 0.94, "along c": 6.6, "normal to the bc plane": "over 50"}, "electron_density_of_states_mass_mₑ": 9.6, "effective_density_of_conduction_states_at_300_K_per_cm3": 7.5e+20, "distance_to_the_next_conduction_band_of_its_spin_eV": 0.49, "hole_mass_mₑ": 4.3, "hole_masses_by_direction_mₑ": {"along b": 1.6, "along c": 15, "normal to the bc plane": "over 50"}, "hole_density_of_states_mass_mₑ": 10, "effective_density_of_valence_states_at_300_K_per_cm3": 8.2e+20, "distance_to_the_next_valence_band_of_its_spin_eV": 2.07}, "ground_state": {"method": "r²SCAN", "program": "dft", "energy_above_hull_meV_per_atom": 17, "magnetic_order": "antiferromagnetic"}, "notes_on_the_results": {"notes": ["Electrons: 0.94 mₑ along b, 6.58 along c and 440 normal to the bc plane, with a harmonic mean of 2.47. Their density-of-states mass, with all bands and valleys, is 9.64 mₑ. At the edge's own wavevector, the next band of its spin lies 0.73 eV higher. Among the states within 0.1 eV of the edge, that vertical distance falls to about 0.49 eV.", "Holes: 1.61 mₑ along b, 14.6 along c and 720 normal to the bc plane, with a harmonic mean of 4.35. Their density-of-states mass, with all bands and valleys, is 10.2 mₑ. At the edge's own wavevector, the next band of its spin lies 2.33 eV lower. Among the states within 0.1 eV of the edge, that vertical distance falls to about 2.07 eV.", "The gap of these bands, 0.90 eV, is well under HSE06's, 1.73, so their edges may be other states than the real ones, or have other shapes.", "The magnetic cell is twice as large as the crystal's primitive cell. That folds the bands, so the next band can be the same one, brought from another wavevector.", "The remaining notes are on the crystal's structure and ground state.", "Where a spin is spread over several atoms, as here, the gap in r²SCAN was typically about half of HSE06's in our tests."], "on_the_method": {"known_error": "We have no test on magnets or on bands as narrow as its holes', whose masses depend strongly on the functional, and whose real carriers often hop as small polarons."}}, "run_times": {"this_property": ["r²SCAN single point with band energies, 6 runs (38 atoms, 80 k-points, spin-polarised): from 55 s (bands at 1 k-point) to 11 min (bands at 267 k-points) on 16 vCPUs, summing to 35 min.", "BoltzTraP2, band interpolation and Boltzmann transport (38 atoms, 4 bands, 592 irreducible k-points): 5 s on 4 vCPUs (AMD EPYC).", "Together these used 9.2 vCPU-hours."]}}